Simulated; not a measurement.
{"formula": "Ca11(CN2)2N6", "space_group": "P4_2/mnm", "property": "electric field gradients and quadrupole couplings", "method": {"name": "r²SCAN", "program": "dft", "known_error": "In our tests on 74 crystals, 83 quadrupole couplings of various elements lay typically 10% from the measured ones, and within 25% four times in five, though small ones can be far off."}, "notes": ["The gradients are for atoms at rest. Vzz is the tensor's principal value of largest size. A coupling is the size of eQVzz/h, for the isotope's tabulated quadrupole moment Q (Stone, IAEA, INDC(NDS)-0833, 2021). A site's number counts its element's sites in the structure's order.", "The remaining notes are on the crystal's structure and ground state.", "The gap in r²SCAN is typically 20 to 30% too narrow, by our tests."], "caution": "Some of these results are doubtful; see the notes after them.", "structure": {"cell": {"a": 14.449, "c": 3.594}, "sites": [["Ca", "2a", 0, 0, 0], ["Ca", "4f", 0.1671, 0.1671, 0], ["Ca", "8i", 0.1188, 0.6072, 0], ["Ca", "8i", 0.2953, 0.4801, 0], ["C", "4g", 0.1838, 0.8162, 0], ["N", "4g", 0.1234, 0.8766, 0], ["N", "4g", 0.2438, 0.7562, 0], ["N", "4g", 0.4103, 0.5897, 0], ["N", "8i", 0.0283, 0.3109, 0]], "relaxed_in": "r²SCAN", "starting_structure": "a calculated one from the Materials Project"}, "values": {"sites": {"Ca1": {"Vzz_1e21_V_per_m2": 4.97, "asymmetry": 0.07, "isotope": "43Ca", "quadrupole_coupling_size_MHz": 4.9, "highest_NQR_line_MHz": 1.05}, "Ca2": {"Vzz_1e21_V_per_m2": 3.97, "asymmetry": 0.5, "isotope": "43Ca", "quadrupole_coupling_size_MHz": 3.92, "highest_NQR_line_MHz": 0.818}, "Ca3": {"Vzz_1e21_V_per_m2": 7.29, "asymmetry": 0.57, "isotope": "43Ca", "quadrupole_coupling_size_MHz": 7.19, "highest_NQR_line_MHz": 1.49}, "Ca4": {"Vzz_1e21_V_per_m2": 4.12, "asymmetry": 0.37, "isotope": "43Ca", "quadrupole_coupling_size_MHz": 4.06, "highest_NQR_line_MHz": 0.858}, "C": {"Vzz_1e21_V_per_m2": -4.0, "asymmetry": 0.02}, "N1": {"Vzz_1e21_V_per_m2": 1.63, "asymmetry": 0.24, "Vzz_axis": "at right angles to c (towards a neighbouring C)", "isotope": "14N", "quadrupole_coupling_size_MHz": 0.808, "highest_NQR_line_MHz": 0.655}, "N2": {"Vzz_1e21_V_per_m2": -0.69, "asymmetry": 0.15, "Vzz_axis": "along c", "isotope": "14N", "quadrupole_coupling_size_MHz": 0.343, "highest_NQR_line_MHz": 0.27}, "N3": {"Vzz_1e21_V_per_m2": 0.7, "asymmetry": 0.99, "isotope": "14N", "quadrupole_coupling_size_MHz": 0.348, "highest_NQR_line_MHz": 0.347}, "N4": {"Vzz_1e21_V_per_m2": 2.16, "asymmetry": 0.97, "isotope": "14N", "quadrupole_coupling_size_MHz": 1.07, "highest_NQR_line_MHz": 1.06}}}, "ground_state": {"method": "r²SCAN", "program": "dft", "energy_above_hull_meV_per_atom": 3, "magnetic_order": "none"}, "notes_on_the_results": {"notes": ["By Löwdin's projections, N1's p orbital along the axis of Vzz holds 1.33 electrons, and the two across it 1.41 each on average; N3's p orbital along the axis of Vzz holds 1.44 electrons, and the two across it 1.45 each on average; N4's p orbital along the axis of Vzz holds 1.41 electrons, and the two across it 1.47 each on average. These counts move charge from anions to cations, so they compare only between sites with like neighbours, and to about 0.03 electron. In our tests an imbalance of under 0.2 electron followed the gradient poorly.", "Where the asymmetry is near 1, Vzz's sign and axis say little."]}, "run_times": {"this_property": ["r²SCAN single point with electric field gradients (46 atoms, 48 k-points): 14 s on 16 vCPUs (AMD EPYC).", "r²SCAN single point (46 atoms, 48 k-points): 28 s on 16 vCPUs (AMD EPYC).", "Together these used 11 vCPU-minutes."]}}